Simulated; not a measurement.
{"material": "amorphous Zr₀.₆Dy₀.₄O₁.₅₄N₀.₁₇ on Ge", "family": "amorphous insulators on silicon, germanium and other cubic channels", "design": {"channel": "Ge", "host": "Zr", "guest": "Dy", "share": 0.4, "nitrogen": 0.1}, "what": "one periodic stack of amorphous Zr₀.₆Dy₀.₄O₁.₅₄N₀.₁₇ and Ge(001), with two interfaces", "formula": "Dy18Zr27Ge88N10O82", "method": "A stack is periodic, with two abrupt interfaces on Ge(001), and has no native oxide, interlayer, hydrogen or fixed charge. The insulator has just enough extra anions to take the electrons of the faces' cut bonds. The insulator was melted and quenched between the faces by the learned potential PET-MAD, with every mass set to 25 u, under restraints that keep the channel whole, its back bonds free of anions, the anions apart and the film unpolarised. Then r²SCAN relaxed it for up to about eight steps at one k-point, with the channel's inner planes held, and lined up the two sides by the potentials at their atoms. The insulator's edges are medians over 6 cells of the glass alone, which PET-MAD quenched and r²SCAN relaxed. They are from PBE0 with 1/ε∞ of exact exchange, in one snapshot of PET-MAD's zero-point and 300 K vibrations. The channel's edges are HSE06's at r²SCAN's lattice, with the valence edge raised as spin–orbit coupling raises r²SCAN's. The code is our DFT code, but for the channel's lattice and spin–orbit shift and the glass's ε∞, which are VASP's.", "check_against_measurements": {"summary": "This method failed its check, against internal photoemission from one group on 12 channels and photoemission from seven groups on silicon. Between channels, a change in the insulator's conduction edge over the channel's valence edge was 0.68 eV off (root mean square), where 0.5 was allowed and predicting no change gives 0.70. A change of insulator was 0.69 eV off for electrons, against 0.64, and 0.87 for holes, against 0.92. Without silica, both were about twice as far off as predicting no change. Against internal photoemission, the conduction edges of insulators other than silica lay 0.5 eV too low on silicon, on average, and 0.5 eV too high on germanium. Barriers for holes were 0.7 eV too high on average, and Al₂O₃'s and HfO₂'s on silicon 0.9 to 2.3 eV too high. Nine of the alloy channels weren't compared, SiGe among them. The channel's gap, which the barrier for electrons subtracts, is unchecked, as are the density, the permittivity and the bonds.", "properties": {}}, "known_limit": "Where our DFT code holds a lanthanide's 4f shell in the core, it uses pslibrary's PAW files with an added f projector. That projector was set by agreement with VASP, so a repeat in VASP isn't wholly independent.", "caveats": ["The potential feels no long-range field, and it sets where the ions near the interface end up, and so the interface's dipole. Melting eight pairs again in r²SCAN moved their mean barriers by up to 0.7 eV, and the standard errors leave that out.", "A stack has a gap if r²SCAN gives it over 0.3 eV at its one k-point. The others are averaged in, and the mean is unsound if they are the majority.", "The learned potential treated Dy as Y. DFT has Dy with its 4f shell in the core, so the edges leave out any 4f levels.", "By our own rule, a cell is partly crystallised if its cations' strongest Bragg peak is over half a perfect crystal's. Glassy ones have 0.15 to 0.4 of it, and some lie between.", "The hybrid's gaps of these glasses can miss those of real films by about 2 eV either way. Silica's is 9.9 eV against a measured 8.9 (Afanas'ev and Stesmans, 2000)."], "this_stack": {"electron_barrier_ev": 2.176, "hole_barrier_ev": 1.906, "r2scan_gap_at_one_k_point_ev": 0.036}, "mean_of_all_stacks": {"electron_barrier_ev": 2.096, "hole_barrier_ev": 1.983, "percent_with_a_gap": 60.0}, "partly_crystallised": false, "strongest_bragg_peak_of_the_cations": 0.354, "mean_atom_of_the_channel_faces": {"bonds_to_insulator_anions": 1.938, "bonds_to_insulator_cations": 0.062, "bonds_along_the_face": 0.125, "share_with_under_four_bonds": 0.0}, "largest_force_left_ev_angstrom": 0.135, "quench_ps": 14.4, "structure_from_learned_potential": {"lattice_angstrom": [[11.361, 0.0, 0.0], [0.0, 11.361, 0.0], [0.0, 0.0, 31.192]], "sites_fractional": [["Ge", 0.0381, 0.0251, 0.4516], ["Ge", 0.2331, 0.236, 0.4547], ["Ge", 0.9969, 0.4746, 0.4615], ["Ge", 0.2945, 0.7642, 0.4539], ["Ge", 0.4775, 0.9883, 0.4505], ["Ge", 0.773, 0.2748, 0.464], ["Ge", 0.5407, 0.5266, 0.4569], ["Ge", 0.7335, 0.7521, 0.4649], ["Ge", 0.1244, 0.3754, 0.409], ["Ge", 0.3708, 0.1289, 0.4075], ["Ge", 0.1426, 0.8731, 0.4107], ["Ge", 0.3966, 0.6266, 0.4078], ["Ge", 0.6395, 0.3791, 0.4126], ["Ge", 0.8795, 0.1325, 0.4139], ["Ge", 0.628, 0.8758, 0.4109], ["Ge", 0.8831, 0.6333, 0.42], ["Ge", 0.9991, 0.2514, 0.3643], ["Ge", 0.2517, 0.0013, 0.3626], ["Ge", 0.0031, 0.752, 0.3683], ["Ge", 0.2556, 0.5034, 0.366], ["Ge", 0.5054, 0.2564, 0.3666], ["Ge", 0.7541, 0.0044, 0.3672], ["Ge", 0.5087, 0.7554, 0.3624], ["Ge", 0.7606, 0.508, 0.3675], ["Ge", 0.125, 0.125, 0.3187], ["Ge", 0.375, 0.375, 0.3187], ["Ge", 0.125, 0.625, 0.3187], ["Ge", 0.375, 0.875, 0.3187], ["Ge", 0.625, 0.125, 0.3187], ["Ge", 0.875, 0.375, 0.3187], ["Ge", 0.625, 0.625, 0.3187], ["Ge", 0.875, 0.875, 0.3187], ["Ge", 0.0, 0.0, 0.2732], ["Ge", 0.25, 0.25, 0.2732], ["Ge", 0.0, 0.5, 0.2732], ["Ge", 0.25, 0.75, 0.2732], ["Ge", 0.5, 0.0, 0.2732], ["Ge", 0.75, 0.25, 0.2732], ["Ge", 0.5, 0.5, 0.2732], ["Ge", 0.75, 0.75, 0.2732], ["Ge", 0.125, 0.375, 0.2276], ["Ge", 0.375, 0.125, 0.2276], ["Ge", 0.125, 0.875, 0.2276], ["Ge", 0.375, 0.625, 0.2276], ["Ge", 0.625, 0.375, 0.2276], ["Ge", 0.875, 0.125, 0.2276], ["Ge", 0.625, 0.875, 0.2276], ["Ge", 0.875, 0.625, 0.2276], ["Ge", 0.0, 0.25, 0.1821], ["Ge", 0.25, 0.0, 0.1821], ["Ge", 0.0, 0.75, 0.1821], ["Ge", 0.25, 0.5, 0.1821], ["Ge", 0.5, 0.25, 0.1821], ["Ge", 0.75, 0.0, 0.1821], ["Ge", 0.5, 0.75, 0.1821], ["Ge", 0.75, 0.5, 0.1821], ["Ge", 0.125, 0.125, 0.1366], ["Ge", 0.375, 0.375, 0.1366], ["Ge", 0.125, 0.625, 0.1366], ["Ge", 0.375, 0.875, 0.1366], ["Ge", 0.625, 0.125, 0.1366], ["Ge", 0.875, 0.375, 0.1366], ["Ge", 0.625, 0.625, 0.1366], ["Ge", 0.875, 0.875, 0.1366], ["Ge", 0.0084, 0.9956, 0.089], ["Ge", 0.2475, 0.2448, 0.0915], ["Ge", 0.0037, 0.4984, 0.0919], ["Ge", 0.2495, 0.7503, 0.0882], ["Ge", 0.5005, 0.9993, 0.0895], ["Ge", 0.7486, 0.25, 0.0905], ["Ge", 0.5011, 0.5075, 0.0903], ["Ge", 0.7423, 0.7551, 0.0901], ["Ge", 0.1252, 0.3691, 0.0468], ["Ge", 0.359, 0.1089, 0.045], ["Ge", 0.143, 0.8834, 0.0386], ["Ge", 0.3801, 0.6288, 0.0411], ["Ge", 0.6316, 0.3875, 0.0464], ["Ge", 0.8759, 0.122, 0.0469], ["Ge", 0.6264, 0.8837, 0.0394], ["Ge", 0.8726, 0.6243, 0.0514], ["Ge", 0.978, 0.2672, 0.0025], ["Ge", 0.3151, 0.9664, 0.979], ["Ge", 0.9849, 0.7576, 0.0066], ["Ge", 0.2767, 0.4651, 0.0024], ["Ge", 0.4822, 0.262, 0.0155], ["Ge", 0.7897, 0.9805, 0.9943], ["Ge", 0.4693, 0.7908, 0.9936], ["Ge", 0.7835, 0.489, 0.9995], ["Zr", 0.893, 0.7328, 0.6362], ["O", 0.5802, 0.1656, 0.9888], ["Zr", 0.8613, 0.6255, 0.8228], ["O", 0.3226, 0.2264, 0.8398], ["Zr", 0.1135, 0.1332, 0.7999], ["O", 0.383, 0.8819, 0.4757], ["O", 0.6341, 0.636, 0.4817], ["O", 0.0825, 0.4767, 0.5089], ["O", 0.4811, 0.4462, 0.5001], ["Zr", 0.5427, 0.6721, 0.7907], ["N", 0.1261, 0.7282, 0.7423], ["O", 0.8848, 0.6887, 0.7032], ["O", 0.2714, 0.5111, 0.8543], ["O", 0.2462, 0.5164, 0.6591], ["O", 0.9611, 0.8993, 0.6503], ["O", 0.2367, 0.5088, 0.7431], ["O", 0.8602, 0.9937, 0.7205], ["N", 0.8149, 0.0358, 0.5815], ["O", 0.3523, 0.9887, 0.8536], ["N", 0.7493, 0.4259, 0.7082], ["O", 0.5398, 0.0748, 0.4918], ["Dy", 0.437, 0.3779, 0.8587], ["Zr", 0.387, 0.5624, 0.7084], ["Zr", 0.9546, 0.3714, 0.7622], ["O", 0.6579, 0.0528, 0.6889], ["Dy", 0.6026, 0.2454, 0.6725], ["O", 0.5907, 0.2791, 0.8273], ["Zr", 0.2814, 0.6736, 0.6181], ["O", 0.0363, 0.1847, 0.9603], ["O", 0.3812, 0.3553, 0.9858], ["O", 0.6818, 0.2768, 0.9097], ["O", 0.1264, 0.1028, 0.8651], ["O", 0.4029, 0.6946, 0.6692], ["N", 0.5575, 0.7735, 0.8445], ["O", 0.2136, 0.0026, 0.9356], ["O", 0.7847, 0.4925, 0.8644], ["O", 0.4629, 0.6392, 0.594], ["O", 0.7719, 0.7491, 0.8816], ["O", 0.1976, 0.9413, 0.7008], ["O", 0.209, 0.5682, 0.5761], ["O", 0.4154, 0.9956, 0.742], ["O", 0.2284, 0.0786, 0.634], ["O", 0.8067, 0.1121, 0.8412], ["O", 0.3544, 0.1187, 0.556], ["O", 0.8592, 0.7991, 0.8014], ["Zr", 0.8507, 0.3855, 0.6554], ["Dy", 0.6493, 0.9841, 0.541], ["N", 0.4649, 0.4242, 0.6671], ["O", 0.5938, 0.9988, 0.8811], ["Dy", 0.9552, 0.1112, 0.9055], ["N", 0.897, 0.3902, 0.9804], ["O", 0.2902, 0.8509, 0.6083], ["Dy", 0.9304, 0.4754, 0.9151], ["O", 0.1317, 0.1312, 0.4814], ["Zr", 0.3115, 0.3498, 0.6382], ["Zr", 0.2949, 0.0949, 0.6996], ["Zr", 0.3101, 0.122, 0.8936], ["O", 0.7584, 0.8441, 0.5103], ["Dy", 0.158, 0.5933, 0.803], ["Zr", 0.5971, 0.1333, 0.9271], ["O", 0.8812, 0.3797, 0.4804], ["Zr", 0.246, 0.8365, 0.7608], ["O", 0.7391, 0.8365, 0.6423], ["Dy", 0.4836, 0.2447, 0.5318], ["O", 0.4918, 0.9034, 0.665], ["O", 0.1078, 0.9526, 0.7902], ["O", 0.1126, 0.7241, 0.6447], ["O", 0.9336, 0.5444, 0.6339], ["Dy", 0.6328, 0.6129, 0.8968], ["Zr", 0.7228, 0.6044, 0.7137], ["Zr", 0.2631, 0.3295, 0.7565], ["Zr", 0.769, 0.2906, 0.8558], ["O", 0.6253, 0.7651, 0.7364], ["O", 0.4216, 0.3797, 0.5824], ["Dy", 0.9622, 0.8465, 0.7464], ["O", 0.9195, 0.319, 0.5904], ["O", 0.8101, 0.1951, 0.6539], ["Zr", 0.618, 0.3967, 0.7729], ["Dy", 0.7233, 0.9132, 0.8397], ["O", 0.4322, 0.0132, 0.938], ["Dy", 0.4606, 0.1399, 0.7945], ["O", 0.5435, 0.8813, 0.5814], ["O", 0.6053, 0.2326, 0.7434], ["O", 0.7708, 0.0524, 0.9434], ["O", 0.4614, 0.5259, 0.9095], ["N", 0.6889, 0.3651, 0.6155], ["O", 0.5441, 0.5174, 0.8247], ["Dy", 0.0428, 0.4652, 0.5778], ["Zr", 0.3069, 0.5999, 0.9065], ["O", 0.0151, 0.6722, 0.9583], ["Zr", 0.9287, 0.9171, 0.553], ["O", 0.763, 0.5656, 0.9491], ["O", 0.9302, 0.3006, 0.8833], ["Dy", 0.0783, 0.5803, 0.6972], ["O", 0.5881, 0.1426, 0.5832], ["O", 0.2675, 0.6629, 0.4937], ["N", 0.2586, 0.1466, 0.7619], ["O", 0.2201, 0.5169, 0.953], ["O", 0.387, 0.7059, 0.7597], ["O", 0.9826, 0.9118, 0.8892], ["Zr", 0.571, 0.9301, 0.723], ["Dy", 0.7749, 0.1302, 0.7635], ["Zr", 0.144, 0.9164, 0.6365], ["O", 0.9267, 0.7513, 0.575], ["O", 0.2456, 0.2785, 0.6937], ["O", 0.9884, 0.6373, 0.8731], ["O", 0.7904, 0.3311, 0.7893], ["N", 0.974, 0.5416, 0.7826], ["O", 0.6342, 0.0024, 0.7823], ["Dy", 0.2952, 0.4929, 0.5218], ["O", 0.1165, 0.3353, 0.7926], ["Dy", 0.1768, 0.1532, 0.5604], ["O", 0.9976, 0.393, 0.7003], ["Zr", 0.5507, 0.4833, 0.6151], ["O", 0.5459, 0.5393, 0.7371], ["Dy", 0.1671, 0.8955, 0.8665], ["Zr", 0.4658, 0.8698, 0.8885], ["Zr", 0.556, 0.7686, 0.6304], ["O", 0.5295, 0.7622, 0.9403], ["O", 0.7157, 0.2373, 0.5159], ["O", 0.9652, 0.1804, 0.7691], ["O", 0.7201, 0.5888, 0.7811], ["Zr", 0.9149, 0.7732, 0.9172], ["O", 0.4281, 0.1671, 0.6605], ["O", 0.2237, 0.7658, 0.821], ["O", 0.0794, 0.9844, 0.5774], ["Zr", 0.7704, 0.2234, 0.5811], ["O", 0.9733, 0.9499, 0.4936], ["O", 0.3043, 0.7779, 0.9027], ["O", 0.4273, 0.3506, 0.7754], ["Dy", 0.4246, 0.0218, 0.6093], ["O", 0.2885, 0.2957, 0.503], ["O", 0.6553, 0.6192, 0.65], ["N", 0.8785, 0.8544, 0.9783], ["O", 0.1773, 0.3263, 0.593], ["Zr", 0.8108, 0.0093, 0.6563], ["O", 0.4454, 0.2287, 0.9085]]}, "structure_after_r2scan": {"lattice_angstrom": [[11.361, 0.0, 0.0], [0.0, 11.361, 0.0], [0.0, 0.0, 31.192]], "sites_fractional": [["Ge", 0.0273, 0.0222, 0.4516], ["Ge", 0.2233, 0.2325, 0.4543], ["Ge", 0.9907, 0.4734, 0.4598], ["Ge", 0.2911, 0.7617, 0.4578], ["Ge", 0.4718, 0.9892, 0.4492], ["Ge", 0.768, 0.2748, 0.4642], ["Ge", 0.532, 0.5218, 0.457], ["Ge", 0.7232, 0.7487, 0.4628], ["Ge", 0.1196, 0.374, 0.4083], ["Ge", 0.3642, 0.1287, 0.4068], ["Ge", 0.1381, 0.8705, 0.4128], ["Ge", 0.388, 0.625, 0.4089], ["Ge", 0.635, 0.3777, 0.4122], ["Ge", 0.8741, 0.1321, 0.4132], ["Ge", 0.6228, 0.8765, 0.4097], ["Ge", 0.8777, 0.6323, 0.4196], ["Ge", 0.996, 0.2494, 0.3639], ["Ge", 0.2473, 0.997, 0.3632], ["Ge", 0.0012, 0.7504, 0.3682], ["Ge", 0.2529, 0.5014, 0.3656], ["Ge", 0.5028, 0.2542, 0.3662], ["Ge", 0.7518, 0.0028, 0.3662], ["Ge", 0.5037, 0.7517, 0.363], ["Ge", 0.7581, 0.5063, 0.3674], ["Ge", 0.125, 0.125, 0.3187], ["Ge", 0.375, 0.375, 0.3187], ["Ge", 0.125, 0.625, 0.3187], ["Ge", 0.375, 0.875, 0.3187], ["Ge", 0.625, 0.125, 0.3187], ["Ge", 0.875, 0.375, 0.3187], ["Ge", 0.625, 0.625, 0.3187], ["Ge", 0.875, 0.875, 0.3187], ["Ge", 0.0, 0.0, 0.2732], ["Ge", 0.25, 0.25, 0.2732], ["Ge", 0.0, 0.5, 0.2732], ["Ge", 0.25, 0.75, 0.2732], ["Ge", 0.5, 0.0, 0.2732], ["Ge", 0.75, 0.25, 0.2732], ["Ge", 0.5, 0.5, 0.2732], ["Ge", 0.75, 0.75, 0.2732], ["Ge", 0.125, 0.375, 0.2276], ["Ge", 0.375, 0.125, 0.2276], ["Ge", 0.125, 0.875, 0.2276], ["Ge", 0.375, 0.625, 0.2276], ["Ge", 0.625, 0.375, 0.2276], ["Ge", 0.875, 0.125, 0.2276], ["Ge", 0.625, 0.875, 0.2276], ["Ge", 0.875, 0.625, 0.2276], ["Ge", 0.0, 0.25, 0.1821], ["Ge", 0.25, 0.0, 0.1821], ["Ge", 0.0, 0.75, 0.1821], ["Ge", 0.25, 0.5, 0.1821], ["Ge", 0.5, 0.25, 0.1821], ["Ge", 0.75, 0.0, 0.1821], ["Ge", 0.5, 0.75, 0.1821], ["Ge", 0.75, 0.5, 0.1821], ["Ge", 0.125, 0.125, 0.1366], ["Ge", 0.375, 0.375, 0.1366], ["Ge", 0.125, 0.625, 0.1366], ["Ge", 0.375, 0.875, 0.1366], ["Ge", 0.625, 0.125, 0.1366], ["Ge", 0.875, 0.375, 0.1366], ["Ge", 0.625, 0.625, 0.1366], ["Ge", 0.875, 0.875, 0.1366], ["Ge", 0.0055, 0.9979, 0.0887], ["Ge", 0.2464, 0.2442, 0.0915], ["Ge", 0.0024, 0.4985, 0.0916], ["Ge", 0.2485, 0.7499, 0.0888], ["Ge", 0.4983, 0.001, 0.0895], ["Ge", 0.7489, 0.2502, 0.0905], ["Ge", 0.5018, 0.5067, 0.0905], ["Ge", 0.7424, 0.7551, 0.0896], ["Ge", 0.1204, 0.3653, 0.0463], ["Ge", 0.3547, 0.1077, 0.0447], ["Ge", 0.1368, 0.8803, 0.039], ["Ge", 0.3763, 0.6261, 0.0419], ["Ge", 0.6311, 0.3864, 0.046], ["Ge", 0.8724, 0.1213, 0.0452], ["Ge", 0.6212, 0.8824, 0.0389], ["Ge", 0.8724, 0.6244, 0.0495], ["Ge", 0.9748, 0.265, 0.9997], ["Ge", 0.3018, 0.9586, 0.9799], ["Ge", 0.981, 0.7599, 0.0039], ["Ge", 0.2745, 0.4618, 0.004], ["Ge", 0.4798, 0.2601, 0.0169], ["Ge", 0.7814, 0.9779, 0.9936], ["Ge", 0.4619, 0.7864, 0.9947], ["Ge", 0.7827, 0.4873, 0.9978], ["Zr", 0.88, 0.7218, 0.6332], ["O", 0.5716, 0.1619, 0.9882], ["Zr", 0.8417, 0.6195, 0.8205], ["O", 0.2961, 0.2105, 0.8388], ["Zr", 0.1031, 0.1356, 0.8008], ["O", 0.385, 0.8791, 0.4753], ["O", 0.6263, 0.6325, 0.4793], ["O", 0.0761, 0.4853, 0.5069], ["O", 0.4733, 0.4437, 0.5004], ["Zr", 0.5235, 0.6616, 0.7906], ["N", 0.1094, 0.7239, 0.7414], ["O", 0.8665, 0.6842, 0.7011], ["O", 0.2476, 0.5005, 0.8552], ["O", 0.2188, 0.5249, 0.663], ["O", 0.938, 0.8939, 0.6443], ["O", 0.2165, 0.5062, 0.7434], ["O", 0.8521, 0.9913, 0.717], ["N", 0.7934, 0.0267, 0.5795], ["O", 0.3344, 0.9769, 0.8553], ["N", 0.7335, 0.4204, 0.7084], ["O", 0.5298, 0.0756, 0.4911], ["Dy", 0.4107, 0.3686, 0.8563], ["Zr", 0.365, 0.563, 0.7094], ["Zr", 0.9302, 0.361, 0.7605], ["O", 0.6422, 0.0387, 0.6919], ["Dy", 0.5769, 0.2262, 0.671], ["O", 0.5641, 0.2682, 0.8252], ["Zr", 0.2628, 0.6676, 0.618], ["O", 0.0286, 0.183, 0.9568], ["O", 0.3817, 0.3561, 0.9873], ["O", 0.6622, 0.2673, 0.9072], ["O", 0.1079, 0.0916, 0.8658], ["O", 0.3811, 0.69, 0.6674], ["N", 0.539, 0.7609, 0.8449], ["O", 0.1972, 0.9912, 0.9372], ["O", 0.7637, 0.4836, 0.862], ["O", 0.4366, 0.6274, 0.5927], ["O", 0.7565, 0.7378, 0.8788], ["O", 0.1646, 0.9359, 0.6978], ["O", 0.1975, 0.5326, 0.5825], ["O", 0.3797, 0.9691, 0.7427], ["O", 0.2086, 0.067, 0.6293], ["O", 0.7789, 0.0984, 0.8376], ["O", 0.3368, 0.1102, 0.5535], ["O", 0.842, 0.7926, 0.799], ["Zr", 0.8291, 0.3755, 0.655], ["Dy", 0.6295, 0.9738, 0.5398], ["N", 0.4315, 0.4132, 0.6663], ["O", 0.5816, 0.9842, 0.8835], ["Dy", 0.9379, 0.1016, 0.905], ["N", 0.8901, 0.3849, 0.9775], ["O", 0.2698, 0.8418, 0.6069], ["Dy", 0.9101, 0.46, 0.9093], ["O", 0.1223, 0.1278, 0.4805], ["Zr", 0.2684, 0.3733, 0.6322], ["Zr", 0.2661, 0.0856, 0.6958], ["Zr", 0.2898, 0.1121, 0.8944], ["O", 0.7442, 0.8386, 0.5085], ["Dy", 0.1376, 0.5834, 0.8033], ["Zr", 0.5775, 0.1256, 0.9268], ["O", 0.8798, 0.3759, 0.4808], ["Zr", 0.2286, 0.8325, 0.7622], ["O", 0.7206, 0.8231, 0.6393], ["Dy", 0.4647, 0.2382, 0.5323], ["O", 0.4795, 0.8901, 0.6624], ["O", 0.0966, 0.9505, 0.7901], ["O", 0.0848, 0.7173, 0.6413], ["O", 0.9134, 0.5332, 0.6318], ["Dy", 0.6183, 0.6005, 0.8952], ["Zr", 0.7033, 0.5995, 0.7131], ["Zr", 0.2409, 0.3247, 0.7473], ["Zr", 0.7443, 0.2726, 0.8523], ["O", 0.6038, 0.7574, 0.7355], ["O", 0.3929, 0.3749, 0.5804], ["Dy", 0.9504, 0.8463, 0.7461], ["O", 0.8913, 0.3145, 0.5892], ["O", 0.7835, 0.1844, 0.6523], ["Zr", 0.5933, 0.3865, 0.7706], ["Dy", 0.7037, 0.9048, 0.8378], ["O", 0.416, 0.0061, 0.9389], ["Dy", 0.4339, 0.1357, 0.7911], ["O", 0.5217, 0.869, 0.5785], ["O", 0.5791, 0.2232, 0.7412], ["O", 0.7594, 0.0511, 0.9434], ["O", 0.4445, 0.5172, 0.9065], ["N", 0.6608, 0.3521, 0.6156], ["O", 0.522, 0.5048, 0.8221], ["Dy", 0.0157, 0.4539, 0.574], ["Zr", 0.2904, 0.5918, 0.9065], ["O", 0.0133, 0.6764, 0.956], ["Zr", 0.9074, 0.9074, 0.5514], ["O", 0.7567, 0.5615, 0.9471], ["O", 0.9078, 0.2853, 0.879], ["Dy", 0.0495, 0.5771, 0.6992], ["O", 0.5667, 0.1318, 0.5825], ["O", 0.2674, 0.6687, 0.5004], ["N", 0.2413, 0.1453, 0.7579], ["O", 0.2136, 0.5109, 0.9552], ["O", 0.3687, 0.6981, 0.7591], ["O", 0.9621, 0.9017, 0.8878], ["Zr", 0.5403, 0.9181, 0.7231], ["Dy", 0.7515, 0.1173, 0.7598], ["Zr", 0.1198, 0.9069, 0.6343], ["O", 0.9025, 0.7381, 0.5711], ["O", 0.2243, 0.2698, 0.6842], ["O", 0.9706, 0.6244, 0.8709], ["O", 0.7646, 0.3178, 0.7867], ["N", 0.9534, 0.5317, 0.7801], ["O", 0.609, 0.9934, 0.7808], ["Dy", 0.2882, 0.4893, 0.5235], ["O", 0.1014, 0.3292, 0.7875], ["Dy", 0.1573, 0.1371, 0.5604], ["O", 0.978, 0.3812, 0.699], ["Zr", 0.5269, 0.4714, 0.6167], ["O", 0.5262, 0.5315, 0.7351], ["Dy", 0.1502, 0.8867, 0.867], ["Zr", 0.4497, 0.8598, 0.8895], ["Zr", 0.539, 0.7582, 0.628], ["O", 0.5154, 0.7523, 0.9414], ["O", 0.7061, 0.236, 0.5147], ["O", 0.9464, 0.1725, 0.7719], ["O", 0.6994, 0.5842, 0.7802], ["Zr", 0.8979, 0.7623, 0.9159], ["O", 0.4173, 0.1236, 0.6656], ["O", 0.2048, 0.7561, 0.8212], ["O", 0.0612, 0.9699, 0.5737], ["Zr", 0.7476, 0.2142, 0.5807], ["O", 0.9528, 0.9529, 0.4925], ["O", 0.2883, 0.7696, 0.9031], ["O", 0.3996, 0.3416, 0.7734], ["Dy", 0.4027, 0.0082, 0.6076], ["O", 0.2804, 0.2968, 0.5008], ["O", 0.63, 0.6062, 0.6496], ["N", 0.8702, 0.8528, 0.9767], ["O", 0.1396, 0.309, 0.5905], ["Zr", 0.7879, 0.9969, 0.6552], ["O", 0.4257, 0.2199, 0.907]]}, "definitions": "The barrier for holes is the channel's valence edge less the insulator's, and that for electrons is the insulator's conduction edge less the channel's. By our own rule, the glass's valence edge passes over one filled level for every 20 anions, which in oxides usually puts it 0.2 to 0.7 eV under the highest, and with nitrogen can put it further. Its conduction edge passes over up to as many empty levels that are spread over fewer than ten atoms.", "run_times": ["r²SCAN and HSE06 on the channel's crystal in our DFT code (8 atoms): 44 s on 16 vCPUs (Intel Xeon).", "melt, quench and vibrations of the glass with PET-MAD, 6 runs (95 atoms): 856 to 985 s each on 4 vCPUs (Intel Xeon).", "r²SCAN relaxation of the glass in our DFT code, 6 runs (95 atoms): 174 to 399 s each on 16 vCPUs (AMD EPYC, Intel Xeon).", "levels of the glass in our DFT code, once with HSE06 and twice with dielectric-dependent PBE0, 6 runs (95 atoms): 285 to 389 s each on 16 vCPUs (AMD EPYC, Intel Xeon).", "melt and quench of the insulator on the channel with PET-MAD, 10 runs (225 atoms): 520 to 1,247 s each on 16 vCPUs (AMD EPYC, Intel Xeon).", "r²SCAN relaxation of the stack in our DFT code, 10 runs (225 atoms): 283 to 446 s each on 16 vCPUs (AMD EPYC)."]}